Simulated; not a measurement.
{"formula": "Cu2GeSe3", "space_group": "Cc", "property": "point defect", "of": {"defect": "Ge vacancy"}, "method": {"name": "r²SCAN supercell at one k-point, searched from several starting structures in PBEsol, corrected for its size, and set against HSE06's band edges", "program": "VASP 6.6.1, with our DFT code for the band edges and the permittivity, and pydefect 0.10.1 for the correction", "known_error": "This sort of defect wasn't checked systematically, but donors' levels deeper than 0.1 eV were 0.4 eV from measured ones on average, and anion vacancies' 0.6 eV; formation energies were 0.5 eV off for Schottky and Frenkel pairs, nearly all in halides, and a like calculation of neutral oxygen vacancies was 0.8 eV off; those tests had no host whose gap r²SCAN closes."}, "notes": ["Charges from +2 to −4 were calculated, in a supercell of 48 atoms whose images lie 10.4 Å apart. There, at one mean-value k-point, away from Γ, VASP relaxed 42 defect structures with PBEsol, and then, with r²SCAN, the best at each charge that the defect held. A relaxation stops, often at its first step in the second functional, once it is predicted to gain under 4 meV more in the first or 8 meV in the second, and that gain is counted. One that runs out of steps may have up to 50 meV left. The size correction (after Kumagai and Oba) uses a static permittivity of 14.4 to 19.3 by axis, from our DFT code's perturbation theory with r²SCAN. That functional gives this crystal a direct gap of only 0.12 eV, so the permittivity is a rough one, from a coarse k-mesh that avoids the points of high symmetry.", "Aligned by the mean electrostatic potential, HSE06's valence-band top lies 0.48 eV below r²SCAN's, and its conduction-band bottom 0.09 eV below r²SCAN's, whose gap is 0.07 eV with the supercell's settings. Unless it is said below, a deep level stays put while those edges move, so its depth changes by that edge's shift.", "At a charge of −2 or above, the vacancy's holes can bond the anions around it in many ways. So further starting structures brought those anions together, or moved one towards the empty site. The most promising new structures, if any, were also relaxed in r²SCAN, and count where it finds them clearly lower. A still lower one isn't ruled out.", "Each charge's spin was chosen at a k-point that splits degenerate levels, and in PBEsol unless another came close there, so a higher one may be the true one.", "The remaining notes are on the crystal's structure and ground state.", "r²SCAN puts Cu's and Ag's filled d levels too high, so such a compound's gap is typically 0.6 to 1.1 eV too narrow, and can close."], "caution": "Some of these results are doubtful; see the notes after them.", "values": {"host_band_gap_eV": 0.46, "stable_charges": [-1, -2], "further_charges_may_be_stable": true, "transition_levels": [{"charges": "-1/-2", "above_valence_band_eV": null, "below_conduction_band_eV": null}], "formation_energy_with_fermi_level_at_valence_band_top_eV": {"-1": null, "-2": 2.97}, "formation_energy_with_fermi_level_in_mid_gap_eV": null, "growth_for_these_energies": {"favours_the_defect": "most", "chemical_potentials_from_elements_at_0_K_eV": {"Ge": 0.0}, "in_equilibrium_with": ["the phases into which the crystal would decompose, in its place", "elemental Ge"]}, "unpaired_electrons": {"-2": 2}}, "structure": {"cell": {"a": 6.784, "b": 11.822, "c": 6.826, "beta": 109.16}, "sites": [["Cu", "4a", 0, 0.0842, 0], ["Cu", "4a", 0.0117, 0.2521, 0.5025], ["Ge", "4a", 0.0228, 0.4129, 0.0196], ["Se", "4a", 0.3798, 0.0847, 0.1314], ["Se", "4a", 0.3851, 0.2498, 0.6321], ["Se", "4a", 0.3931, 0.4151, 0.1281]], "relaxed_in": "r²SCAN", "starting_structure": "a measured one from the Crystallography Open Database"}, "ground_state": {"method": "r²SCAN", "program": "our DFT code", "energy_above_hull_meV_per_atom": 12, "magnetic_order": "none"}, "notes_on_the_results": {"notes": ["The level (−1/−2) isn't given: a further hole may well be held like the one before it, but this method can't show how deeply. It isn't known whether the defect can turn positive. At a charge of −2 the hole has a wide orbital made of the band's own states, so that hole's energy is counted from the valence-band top, and moves with it from r²SCAN to HSE06.", "At a charge of −2, with two unpaired electrons and 54% of the atoms' spin on two Se and five Cu, its 4 nearest Se (at first 2.37 to 2.51 Å away) move about 0.15 Å inwards.", "These energies put the crystal 12 meV per atom above its competing phases of other formulas, which is within the functional's error, so it is taken as level with them, which narrows the chemical potentials' range or fixes them.", "These further numbers aren't settled. By r²SCAN's own states, at +2, +1, 0, −1, −2, −3 and −4, (−1/−2) lies 0.70 eV inside the valence band, and the metastable (0/−1) lies 0.20 eV above the valence-band top. A carrier in a wide orbital is counted from its band edge there, and moves with it from r²SCAN to HSE06. The energy of so spread a hole depends on the cell. At its one k-point, the perfect crystal's highest filled level lies 0.04 eV below the valence-band top.", "With the Fermi level at the conduction-band bottom, Cu on Ge's site and a distant vacancy of Cu together cost 1.2 eV less, so there this vacancy may turn into such a pair. Whether a charge more positive than −1 is stable isn't known, since that turns on an energy that this method can't give.", "These numbers aren't settled, and are only for information. With the Fermi level at the valence-band top, the formation energy came out at 4.18 eV at a charge of +2, 3.69 eV at +1, 2.57 eV or less at 0 and 2.72 eV or less at −1. A bound isn't a run's energy, but that of the next charge with a weakly bound carrier added. In mid-gap the formation energy came out at 2.49 eV or less.", "With the Fermi level at the valence-band top, the formation energy is 3.49 eV at a charge of −3 and 4.55 eV at −4. By these runs those charges are never stable, and in a larger cell the defect may not keep them."]}, "run_times": {"this_property": ["Our DFT code, r²SCAN single point (12 atoms, 36 k-points): 11 s on 4 vCPUs (Intel Xeon 6975P-C).", "Our DFT code, HSE06 single point with band energies, 2 runs (12 atoms, 4×4×4 k-mesh): 3.0 min (bands at 4 k-points) and 3.8 min (bands at 5 k-points) on 16 vCPUs (AMD EPYC).", "Our DFT code, HSE06 single point (12 atoms, 4×4×4 k-mesh): 2.2 min on 16 vCPUs (AMD EPYC).", "Our DFT code, r²SCAN single point with band energies (12 atoms, 80 k-points, bands at 4 k-points): 23 s on 4 vCPUs (AMD EPYC).", "Our DFT code, r²SCAN DFPT permittivity and Born charges with their ground state (12 atoms, 36 k-points): 4.6 min on 16 vCPUs (AMD EPYC).", "Our DFT code, r²SCAN DFPT Γ-point phonons with their ground state (12 atoms, 36 k-points): 34 min on 16 vCPUs (AMD EPYC).", "pydefect, finite-size charge corrections, 39 runs: 2 to 3 s each on 4 vCPUs, summing to 88 s.", "Its runs, timed or not, include those on the perfect crystal, and any on an element, but not those behind its hull of competing phases."]}}